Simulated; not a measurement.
{"formula": "NiTiO3", "space_group": "P1", "property": "magnetic ground state among collinear orders", "method": {"name": "r²SCAN+U (U = 2.4 eV on Ni and 1.4 eV on Ti)", "program": "dft", "known_error": "On oxides and halides with a U in our tests, it told rightly whether a magnet has a net moment or is an antiferromagnet in 158 of 184, missed measured ordered moments by 0.3 μB on average, and gave an order to 10 of 11 that really have none. Its competing phases and elements may have used any of our builds. Put on one zero, their energies agreed within 0.13 meV per atom in nine of ten, but about one magnetic run in fifty ended in another state."}, "notes": ["The moments are spins alone, and a site's is that within a sphere whose radius is about 0.4 of its atom's shortest bond.", "A label such as Ni1 counts that element's sites, in the structure's order.", "In our tests on oxides of divalent Mn or Ni, the gap in r²SCAN with a U was mostly too narrow, by up to 1.8 eV."], "caution": "Some of these results are doubtful; see the notes after them.", "structure": {"cell": {"a": 5.041, "b": 5.443, "c": 25.07, "alpha": 93.48, "beta": 90.1, "gamma": 117.5}, "sites": [["Ni", "1a", 0, 0, 0], ["Ni", "1a", 0.0044, 1.002, 0.5001], ["Ni", "1a", 0.0103, 0.0092, 0.7517], ["Ni", "1a", 0.0697, 0.1331, 0.6164], ["Ni", "1a", 0.0649, 0.1305, 0.1172], ["Ni", "1a", 0.3291, 0.6603, 0.8363], ["Ni", "1a", 0.3347, 0.6657, 0.3337], ["Ni", "1a", 0.396, 0.7965, 0.951], ["Ni", "1a", 0.3996, 0.7969, 0.4507], ["Ni", "1a", 0.6666, 0.3324, 0.1672], ["Ni", "1a", 0.733, 0.4639, 0.2838], ["Ni", "1a", 0.7423, 0.4675, 0.7878], ["Ti", "1a", 0.0071, 0.0125, 0.249], ["Ti", "1a", 0.0521, 0.1137, 0.8657], ["Ti", "1a", 0.0591, 0.1141, 0.3675], ["Ti", "1a", 0.3393, 0.6795, 0.0826], ["Ti", "1a", 0.348, 0.6889, 0.5833], ["Ti", "1a", 0.3909, 0.781, 0.201], ["Ti", "1a", 0.4213, 0.8006, 0.7062], ["Ti", "1a", 0.6689, 0.3428, 0.9168], ["Ti", "1a", 0.6838, 0.344, 0.6707], ["Ti", "1a", 0.6753, 0.3446, 0.4153], ["Ti", "1a", 0.7239, 0.4518, 0.5331], ["Ti", "1a", 0.723, 0.4485, 0.0348], ["O", "1a", 0.002, 0.283, 0.3], ["O", "1a", 0.0654, 0.8432, 0.3203], ["O", "1a", 0.0712, 0.8417, 0.8195], ["O", "1a", 0.0762, 0.4875, 0.9034], ["O", "1a", 0.081, 0.4895, 0.4017], ["O", "1a", 0.1723, 0.7277, 0.521], ["O", "1a", 0.1699, 0.7292, 0.0214], ["O", "1a", 0.2282, 0.0704, 0.9309], ["O", "1a", 0.2314, 0.0698, 0.4311], ["O", "1a", 0.3216, 0.3128, 0.5501], ["O", "1a", 0.3176, 0.3087, 0.0514], ["O", "1a", 0.3341, 0.9499, 0.1335], ["O", "1a", 0.3445, 0.9644, 0.6299], ["O", "1a", 0.3974, 0.5102, 0.1538], ["O", "1a", 0.4128, 0.1562, 0.2352], ["O", "1a", 0.4224, 0.5147, 0.6527], ["O", "1a", 0.4447, 0.1663, 0.73], ["O", "1a", 0.506, 0.3958, 0.8546], ["O", "1a", 0.506, 0.3952, 0.3542], ["O", "1a", 0.5525, 0.723, 0.7647], ["O", "1a", 0.5635, 0.7366, 0.2648], ["O", "1a", 0.6513, 0.9717, 0.8849], ["O", "1a", 0.6539, 0.9751, 0.3845], ["O", "1a", 0.6702, 0.6168, 0.4662], ["O", "1a", 0.6662, 0.616, 0.9671], ["O", "1a", 0.7323, 0.1784, 0.4869], ["O", "1a", 0.7282, 0.1762, 0.9875], ["O", "1a", 0.7488, 0.8282, 0.5671], ["O", "1a", 0.7448, 0.8229, 0.0687], ["O", "1a", 0.8297, 0.0718, 0.6824], ["O", "1a", 0.8381, 0.062, 0.1877], ["O", "1a", 0.893, 0.41, 0.5999], ["O", "1a", 0.8955, 0.4033, 0.0983], ["O", "1a", 0.9869, 0.6321, 0.7106], ["O", "1a", 0.9858, 0.6418, 0.2179], ["O", "1a", 0.9995, 0.2941, 0.8026]], "relaxed_in": "r²SCAN+U (U = 2.4 eV on Ni and 1.4 eV on Ti)", "starting_structure": "a calculated one from the Materials Project"}, "values": {"magnetic_order": "ferrimagnetic", "kind_of_order_is_decided_in_this_method": false, "net_moment_μB_per_formula_unit": 0.33, "magnetisation_T": 0.077, "site_moments_μB": {"Ni1": -1.69, "Ni2": 1.69, "Ni3": -1.64, "Ni4": 1.68, "Ni5": 1.69, "Ni6": 1.67, "Ni7": -1.69, "Ni8": -1.69, "Ni9": 1.69, "Ni10": 1.69, "Ni11": -1.69, "Ni12": 1.66, "Ti5": 0.04, "Ti7": 0.03, "Ti11": 0.04, "O1": -0.06, "O2": -0.05, "O6": 0.05, "O7": -0.05, "O8": -0.07, "O9": 0.06, "O10": 0.05, "O12": 0.06, "O13": 0.03, "O14": 0.05, "O16": 0.03, "O18": 0.06, "O19": -0.05, "O21": -0.06, "O24": 0.06, "O25": -0.06, "O26": 0.05, "O27": -0.05, "O28": 0.06, "O31": 0.05, "O32": 0.03, "O33": 0.06, "O36": 0.03}, "list_of_orders": [{"order": "spins opposed in all of the Ni12–Ni3 pairs at 2.83 Å, all of the Ni6–Ni8 pairs at 2.91 Å, all of the Ni2–Ni4 pairs at 2.94 Å, none of the Ni2–Ni9 pairs at 2.94 Å, all of the Ni3–Ni6 pairs at 3.67 Å and all at 3.74 Å", "energy_meV_per_magnetic_atom": -1.8}, {"order": "the ground state's order (spins opposed in all of the Ni12–Ni3 pairs at 2.83 Å, all of the Ni6–Ni8 pairs at 2.91 Å, none of the Ni2–Ni4 pairs at 2.94 Å, none of the Ni2–Ni9 pairs at 2.94 Å, all of the Ni3–Ni6 pairs at 3.67 Å and all at 3.74 Å)", "energy_meV_per_magnetic_atom": -1.8}, {"order": "spins opposed in all of the Ni12–Ni3 pairs at 2.83 Å, all of the Ni6–Ni8 pairs at 2.91 Å, all of the Ni2–Ni4 pairs at 2.94 Å, all of the Ni2–Ni9 pairs at 2.94 Å, all of the Ni3–Ni6 pairs at 3.67 Å and all at 3.74 Å", "energy_meV_per_magnetic_atom": -1.7}, {"order": "parallel spins", "energy_meV_per_magnetic_atom": 0}]}, "measured": ["Measured on TiNiO3 (R-3): saturation moment per atom 0.446 μB (in a saturating field, 1.5 K, pulsed-field magnetisation)."], "ground_state": {"method": "r²SCAN+U", "program": "dft", "energy_above_hull_meV_per_atom": 15}, "notes_on_the_results": {"notes": ["By their coarse meshes of k-points, the list's energies can be several meV off.", "The crystal lies 15 meV per atom above another structure of this formula, a measured one (COD 9007389) in space group R-3.", "The magnetic order is undecided, since the lowest states are too close to rank with confidence. One of them has opposed spins and no net moment, and the values are for another. Spins are opposed in all of the Ni12–Ni3 pairs at 2.83 Å and in none of the Ni12–Ni6 pairs at 2.88 Å.", "This is the lowest state found from 57 collinear starts. The list's distances and energies, per Ni, are from rougher runs with fewer k-points, on the structure relaxed from parallel spins. With the full k-points, and relaxed only where that promised a gain, this state lies 1.8 meV per Ni below parallel spins. Relaxing this order promised next to no gain, so its structure is the one to which the parallel start relaxed. In the rougher runs, an opposed order at −1.7 meV per Ni has a gap in r²SCAN+U that is 0.12 eV wider than parallel spins'. The list leaves out further states, from −1.7 up."]}}